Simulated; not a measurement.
{"formula": "CrP2", "space_group": "C2/m", "property": "electric field gradients and quadrupole couplings", "method": {"name": "r²SCAN", "program": "dft", "known_error": "In our tests on 74 crystals, 83 quadrupole couplings of various elements lay typically 10% from the measured ones, and within 25% four times in five, though small ones can be far off."}, "notes": ["The gradients are for atoms at rest. Vzz is the tensor's principal value of largest size. A coupling is the size of eQVzz/h, for the isotope's tabulated quadrupole moment Q (Stone, IAEA, INDC(NDS)-0833, 2021). A site's number counts its element's sites in the structure's order.", "The remaining notes are on the crystal's structure and ground state.", "The measured crystal that matches it was made under high pressure, and may be only metastable at normal pressure.", "A real form can lie above another if it is made at high pressure or temperature. DFT can also misrank two forms, as r²SCAN puts rutile above anatase, and hcp Co above bcc.", "r²SCAN puts the magnetic metals Cr, Fe and Co too low in energy beside many of their compounds, so one that has been made can seem unstable, most of all where that element is among its competing phases."], "caution": "Some of these results are doubtful; see the notes after them.", "values": {"sites": {"Cr": {"Vzz_1e21_V_per_m2": 4.85, "asymmetry": 0.82, "Vzz_axis": "along b", "isotope": "53Cr", "quadrupole_coupling_size_MHz": 17.6, "highest_NQR_line_MHz": 9.73}, "P1": {"Vzz_1e21_V_per_m2": -6.57, "asymmetry": 0.3}, "P2": {"Vzz_1e21_V_per_m2": -2.21, "asymmetry": 0.16}}}, "structure": {"cell": {"a": 8.132, "b": 3.008, "c": 7.054, "beta": 119.44}, "sites": [["Cr", "4i", 0.1578, 0, 0.2047], ["P", "4i", 0.1447, 0, 0.5289], ["P", "4i", 0.3985, 0, 0.0963]], "relaxed_in": "r²SCAN", "starting_structure": "a measured one from the Crystallography Open Database"}, "ground_state": {"method": "r²SCAN", "program": "dft", "energy_above_hull_meV_per_atom": 79, "magnetic_order": "none"}, "notes_on_the_results": {"notes": ["By Löwdin's projections, Cr's d orbitals hold 5.48 electrons, and dxy + dx²−y² − (dxz + dyz)/2 − dz² is +0.18, with z along the axis of Vzz. These counts move charge from anions to cations, so they compare only between sites with like neighbours, and to about 0.03 electron. A positive imbalance makes Vzz more positive, but uneven p orbitals, which aren't counted, often outweigh it.", "At P1 and P2, a coarser mesh of k-points may change the gradient by up to a quarter, or by 0.04 × 10²¹ V/m² where it is small.", "Where the asymmetry is near 1, Vzz's sign and axis say little.", "The remaining notes are on the crystal's structure and ground state.", "Another structure of this formula, one built by analogy with a form of CrSb₂, in space group Pnnm, lies 68 meV per atom below the crystal."]}, "run_times": {"this_property": ["r²SCAN single point with electric field gradients, 2 runs (6 atoms): 9 s (2,688 k-points) and 16 s (5,400 k-points) on 16 vCPUs (AMD EPYC).", "r²SCAN single point (6 atoms, 1,200 k-points): 17 s on 4 vCPUs (AMD EPYC).", "Together these used 7.8 vCPU-minutes."]}}